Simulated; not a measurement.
{"step": "CHCHC* → C2H2* + C*", "face": "hexagonal MoSi₂(10-11)", "about": "Part of a network of reactions for the thermal atomic layer deposition of MoSi2 on itself. The slab was cut from the crystal at rev-vdW-DF2's lattice (a = 4.612, c = 6.600 Å), and is 6.8 Å thick, with its lowest 45% of atoms held and Si outermost. In rev-vdW-DF2 it had the lowest surface energy, by only 0.7%, of 24 endings of 6 low-index faces that aren't polar, each in its smallest cell, at chemical potentials midway between those of the film's equilibria with its two neighbouring solids. In rev-vdW-DF2's tests of this slab with Cl, CO and an adatom, a finer k-mesh than the energies' moved an energy of adsorption by up to 0.02 eV (1.5%), a wider cell (where the site was the same) by 0.02 eV (1.3%), and more held layers by 0.03 eV (2.0%), where the percentages are of those energies' mean size. The solid MoSi2 of a cycle's reactions is the usual form, against which this one's static energy is +0.028 eV an atom in rev-vdW-DF2. The film is taken to be this form of the crystal, though it may grow in another, or be amorphous.", "method": "Plane-wave PAW DFT in our DFT code. rev-vdW-DF2 made the structures and vibrations, from starts that learned potentials proposed, and r²SCAN+rVV10, optB88-vdW and RPBE are single points on those structures. optB88-vdW is close kin to rev-vdW-DF2, so their agreement shows little, and RPBE has no dispersion, so it binds large fragments too weakly. A star marks what is adsorbed. Each fragment is alone in its cell on a clean face, where a film that grows is crowded and rough. Energies are electronic, with no zero-point energy unless they say so. The slab is Mo18Si42, with its lowest 27 atoms held, in a cell of 1.07 nm² by 22.5 Å, with a dipole correction. Its k-mesh is 2×2 shifted for structures and 3×3 for energies, which are extrapolated from a Gaussian smearing of 0.2 eV. Each energy had a search for lower electronic states. rev-vdW-DF2's also tested for a magnet, and the other methods have spin only where it found one. Wavenumbers are with the slab held still, so by the reduced mass the stretch of a bond to one of its atoms is too low, by up to about half where that atom is much the lighter. Reactants and products are each at their lowest found, and apart, from runs that aren't among those timed here. Atoms count as bonded within 1.22 times the sum of their covalent radii plus 0.1 Å, and hollows of different stacking aren't told apart.", "search": "The learned potential PET-MAD began 18 scans and 40 guesses with the bonds half made, and refined the lowest, which it also tried at 24 other places. Another learned potential climbed from 32 copies of the lowest tops. DFT tried 4 of the lowest paths, and a lower one may exist. Moves between sites and conformers are taken to be faster than the step. One calculator jumped between all these structures, which is the likely cause of any warning on its trajectory's energy.", "known_errors": ["Against 15 barriers of small molecules on Ru, Rh, Ir and NiAl, derived from measurements (three are those of functionals that match molecular beams, one of them RPBE), the mean absolute error was 0.41 eV (46% of the mean size) in rev-vdW-DF2, 0.50 (55%) in r²SCAN+rVV10, 0.35 (39%) in optB88-vdW and 0.16 (18%) in RPBE. On average rev-vdW-DF2 put the 7 from the gas 0.56 eV (77%) too low, the 5 splittings on the surface 0.29 eV (31%) too low and the 3 recombinations 0.28 eV (22%) too high. In rev-vdW-DF2, 29 differences between them of over 0.2 eV (0.87 on average) were 58% off, and 86% had the right sign. So rev-vdW-DF2 missed our pass mark (0.2 eV and 25%, with differences under 50% off and 85% right in sign). RPBE met it. Trends between faces are barely tested. No measured case had a halogen, a precursor or a large ligand, or was on Mo or a silicide.", "A random 162 steps were searched again on PET-MAD alone, about three times as hard and from another seed. In rev-vdW-DF2 its top was over 0.1 eV lower (about 14% of a typical barrier) in 24, and that much higher in 11. Only 10 of the lower ones were converged saddles that lead to the products, and those were at most 0.5 eV lower.", "As a test of the program alone, VASP made r²SCAN+rVV10 single points on the same structures for 1099 steps of smaller fragments without spin. Its barriers differed from our DFT code's by a mean 0.004 eV (0.6% of their mean size), and by at most 0.03."], "outcome": "The top is a saddle that was converged on DFT's forces, with a negative curvature along its mode. DFT relaxations from its two sides gave the structures before and after it. Those could stop at 0.05 eV/Å, so either may be a shelf and no true minimum.", "top_above_the_reactants_eV": {"rev-vdW-DF2": 1.75, "r²SCAN+rVV10": 1.88, "optB88-vdW": 1.69, "RPBE": 1.81, "range": "0.19 eV, 11% of their mean size (0.19 eV without RPBE)"}, "reaction_energy_eV": {"rev-vdW-DF2": 0.2, "r²SCAN+rVV10": 0.08, "optB88-vdW": 0.22, "RPBE": 0.15, "range": "0.14 eV, 86% of their mean size (0.14 eV without RPBE)", "signs": "agree"}, "rates": {"about": "By transition-state theory, at kT/h over the highest in free energy of the top and the two sides, with no tunnelling, diffusion or count of equivalent paths. Where two fragments meet, a constant is per site, and is to be multiplied by both coverages. The adsorbate's atoms vibrate harmonically on a rigid slab, with imaginary modes and those under 50 cm⁻¹ raised to that, which understates the entropy of what is loosely bound.", "°C": [200, 300, 400], "forward": {"rev-vdW-DF2_zero_point_change_to_the_top_eV": -0.1, "rev-vdW-DF2_prefactor_over_the_top_at_300_°C_per_s": "1.5e+13", "log10_rate_constant_per_s": {"rev-vdW-DF2": [-4.5, -1.3, 0.9], "r²SCAN+rVV10": [-5.9, -2.5, -0.1], "optB88-vdW": [-3.9, -0.8, 1.3], "RPBE": [-5.2, -1.9, 0.4], "range": [2.0, 1.7, 1.4], "range_without_RPBE": [2.0, 1.7, 1.4]}}, "backward": {"rev-vdW-DF2_zero_point_change_to_the_top_eV": -0.06, "rev-vdW-DF2_prefactor_over_the_top_at_300_°C_per_s": "1.2e+13", "log10_rate_constant_per_s": {"rev-vdW-DF2": [-2.8, 0.1, 2.0], "r²SCAN+rVV10": [-5.5, -2.2, 0.1], "optB88-vdW": [-2.0, 0.7, 2.6], "RPBE": [-4.0, -1.0, 1.2], "range": [3.5, 2.9, 2.5], "range_without_RPBE": [3.5, 2.9, 2.5]}}}, "in_rev-vdW-DF2": {"apart": {"CHCHC*": "C to 1 Mo and 2 Si; C to 1 Mo; C to 1 Mo and 1 Si", "C2H2*": "C to 1 Mo and 1 Si (×2)", "C*": "C to 2 Mo and 3 Si"}, "along_the_path": {"before": {"eV_against_the_top_on_the_structures_mesh": -1.28, "parting_C1–C2_Å": 1.45, "bonded": "C to 1 Mo and 2 Si; C to 1 Mo; C to 1 Mo and 1 Si"}, "top": {"eV_against_the_top_on_the_structures_mesh": 0.0, "parting_C1–C2_Å": 2.89, "bonded": "C to 1 Mo and 2 Si; C to 1 Mo and 1 Si (×2)"}, "after": {"eV_against_the_top_on_the_structures_mesh": -0.12, "parting_C1–C2_Å": 3.1, "bonded": "C to 1 Mo and 3 Si; C to 1 Mo and 1 Si (×2)"}}, "at_the_top": {"bonds_to_the_slab_Å": {"C1–Si(s)": [1.77, 1.79], "C1–Mo(s)": [2.25], "C2–Si(s)": [1.88], "C2–Mo(s)": [2.4], "C4–Si(s)": [1.93], "C4–Mo(s)": [2.31]}, "own_bonds_Å": {"C2–H3": 1.1, "C2–C4": 1.48, "C4–H5": 1.1}, "bader_charge_e": -3.64, "bader_charges_e": {"C1": -1.98, "C2": -0.87, "H3": 0.03, "C4": -0.87, "H5": 0.04}, "work_function_eV": {"clean": 5.07, "with_it": 4.74}, "d_band_centre_of_the_bonded_atoms_when_clean_eV": -0.19, "largest_move_of_a_slab_atom_Å": 0.68, "wavenumbers_cm-1": "104 277 296 317 408 481 614 736 827 950 982 1050 1180 2985 3002", "structure_Å": "C1 0.00 0.00 -0.07; C2 -2.72 -0.79 0.47; H3 -2.10 -1.10 1.31; C4 -3.34 0.55 0.57; H5 -3.12 1.09 1.50; Mo(s) -1.46 -0.82 -1.57; Si(s) -0.42 1.72 -0.33; Si(s) 0.52 -1.65 0.28; Si(s) -3.75 -2.06 -0.47; Mo(s) -2.88 1.99 -1.18; Si(s) -5.20 0.49 0.05"}}, "doubts": ["Some of these results are doubtful; see the notes after them."], "notes_on_the_results": {"doubts": ["On a rigid slab the saddle has no imaginary mode, so its lowest one is left out of the rates."]}, "run_times": ["a search for a fragment's poses with the learned potential PET-MAD (65 atoms): 436 s on 16 vCPUs (Intel Xeon).", "a search for a step's saddles with the learned potential PET-MAD (65 atoms): 602 s on 16 vCPUs (AMD EPYC).", "rev-vdW-DF2 search for a saddle and its ends in our DFT code, with the learned potential PET-MAD choosing the steps, 2 runs (65 atoms): 239 to 577 s each on 16 vCPUs (AMD EPYC).", "rev-vdW-DF2 relaxation of a slab in our DFT code (60 atoms): 35 s on 16 vCPUs (Intel Xeon).", "rev-vdW-DF2 single point on a slab in our DFT code, with a search for lower electronic states, 3 runs (60 to 65 atoms): 17 to 277 s each on 16 vCPUs (AMD EPYC, Intel Xeon).", "r²SCAN+rVV10 single point on a slab in our DFT code, with a search for lower electronic states, 2 runs (60 to 65 atoms): 61 to 66 s each on 16 vCPUs (AMD EPYC).", "optB88-vdW single point on a slab in our DFT code, with a search for lower electronic states, 2 runs (60 to 65 atoms): 53 to 101 s each on 16 vCPUs (Intel Xeon).", "RPBE single point on a slab in our DFT code, with a search for lower electronic states, 2 runs (60 to 65 atoms): 21 to 34 s each on 16 vCPUs (AMD EPYC, Intel Xeon).", "searches for saddles and their ends with a learned potential, and not DFT (65 atoms): 24 s on one shared H100.", "rev-vdW-DF2 force constants of an adsorbate by finite differences in our DFT code (65 atoms): 264 s on 16 vCPUs (AMD EPYC)."]}